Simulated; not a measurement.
{"formula": "Ru", "space_group": "P6_3/mmc", "property": "relaxed structure and ground state", "method": {"name": "optB86b-vdW", "program": "VASP 6.6.1", "in_general": "The crystal is relaxed with density functional theory in VASP, a plane-wave PAW code, using optB86b-vdW, a nonlocal van der Waals functional, with spin. DFT starts from a learned potential's guess (PET-MAD or PET-OMat) where that lies near the starting structure, and from the starting structure too where the guess goes far. A few collinear magnetic orders are tried wherever a moment survives, and the relaxation keeps the starting symmetry unless such an order lowers it. All this is at 0 K, for perfectly ordered crystals, without zero-point energy, spin–orbit coupling or a Hubbard U. VASP gives the energies, forces and stresses, and our own optimiser moves the atoms and the cell, with the stress corrected for the finite cutoff."}, "structure": {"cell": {"a": 2.707, "c": 4.271}, "sites": [["Ru", "2c", "1/3", "2/3", 0.25]], "relaxed_in": "optB86b-vdW", "starting_structure": "a measured one from the Crystallography Open Database", "before_relaxation": {"space_group": "P6_3/mmc", "cell": {"a": 2.706, "c": 4.282}, "sites": [["Ru", "2c", "1/3", "2/3", 0.25]]}}, "values": {"volume_Å3_per_atom": 13.56, "density_g_per_cm3": 12.38, "formation_energy_eV_per_atom": 0.0, "band_gap_eV": 0.0, "magnetic_order": "none"}, "measured": ["Measured at an unlisted temperature: a = 2.706 Å and c = 4.282 Å (Zapiski Vserossijskogo Mineralogicheskogo Obshchestva 127, 41, 1998; COD 9017842). The relaxed volume is 0.2% smaller."], "notes_on_the_results": {"notes": ["Relaxed Ru: space group P6_3/mmc, 2 atoms in the primitive cell, 13.56 Å³ per atom, 12.38 g/cm³", "Neighbours: Ru has 12 Ru (6 at 2.65 and 6 at 2.71 Å) [anticuboctahedron].", "Formation energy: 0.000 eV per atom, from hcp Ru (space group P6_3/mmc).", "Magnetism: no moments. No lower state came from starting with parallel or opposed spins.", "Band gap (optB86b-vdW): none, so it is a metal. The density of states at the Fermi level, averaged over about 0.1 eV, is 0.81 per eV per atom."]}, "run_times": {"this_calculation": ["VASP, optB86b-vdW single point, 6 runs (light settings): from 13 s (2 atoms, 1,764 k-points) to 54 s (4 atoms, 882 k-points, spin-polarised) on 16 vCPUs, summing to 3.2 min.", "The learned potential PET-OMat, finite-difference Hessian to precondition DFT's relaxation, 2 runs (2 atoms): 10 s each on 4 vCPUs (AMD EPYC).", "VASP, optB86b-vdW relaxation, 2 runs (2 atoms, 3 steps): 62 s (2,250 k-points) and 99 s (5,200 k-points) on 16 vCPUs.", "VASP, optB86b-vdW single point with band energies (2 atoms, 2,025 k-points, bands at 300 k-points): 38 s on 16 vCPUs (AMD EPYC).", "Together these used 1.8 vCPU-hours."]}}